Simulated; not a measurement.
{"formula": "BaPbGeO4", "space_group": "P2_12_12_1", "property": "phonon spectrum", "method": {"name": "harmonic phonons by finite displacements in r²SCAN", "program": "The DFT code for the forces and phonopy 4.13 for the interpolation, with our own scripts for the force constants and sums", "known_error": "In our tests of r²SCAN on insulators without moments, the highest optical frequency at Γ, without any longitudinal shift, was typically 1.3% from the measured one (91 crystals) and the entropy at 298 K 1.2% (62), with nine in ten within about 6 and 4%, but one soft polar mode was 30% too low."}, "notes": ["The force constants are from frozen waves at 8 distinct wavevectors, on a superlattice that is at least 12 Å across.", "The LO–TO splitting is from Born charges and ε∞ found by perturbation theory with r²SCAN.", "The optical frequencies at Γ are without the shift of the longitudinal modes.", "The sums over the modes are given whether or not the crystal survives to each temperature, and leave out anharmonicity and thermal expansion.", "An instability between the calculated wavevectors could be missed, as could a weak one to a uniform strain.", "The Debye temperature is that of a Debye spectrum with the same mean frequency, and can lie far from the usual one, which rests on the sound waves.", "The dispersion's lines are in the reciprocal axes of the conventional cell, and run from Γ up to the wave that doubles the primitive cell. A point with * is interpolated, which is least sure for the lowest branches, and can make a real mode imaginary. At ζ = 0 the longitudinal modes have their shift for that direction.", "Wavevectors q are in the reciprocal axes of the conventional cell.", "The vibrations are calculated without spin–orbit coupling, which can shift them with such heavy atoms.", "The remaining notes are on the crystal's structure and ground state.", "The gap in r²SCAN is typically 20 to 30% too narrow, by our tests.", "With spin–orbit coupling a gap in r²SCAN is usually too narrow, so it needn't be nearer the real one than the gap without."], "structure": {"cell": {"a": 6.23, "b": 7.69, "c": 10.209}, "sites": [["Ba", "4a", 0.0222, 0.2503, 0.2142], ["Pb", "4a", 0.0688, 0.4508, 0.5909], ["Ge", "4a", 0.0198, 0.958, 0.5902], ["O", "4a", 0.0636, 0.5496, 0.0603], ["O", "4a", 0.0885, 0.7388, 0.5553], ["O", "4a", 0.2, 0.4829, 0.801], ["O", "4a", 0.2434, 0.0482, 0.6662]], "relaxed_in": "r²SCAN", "starting_structure": "a calculated one from the Materials Project"}, "values": {"has_imaginary_modes": false, "highest_frequency_cm-1": 790, "optical_frequencies_at_gamma_cm-1": [44, 45, 45, 52, 55, 59, 64, 65, 69, 71, 77, 80, 89, 91, 95, 97, 108, 108, 112, 120, 120, 120, 121, 134, 139, 141, 151, 154, 161, 163, 166, 176, 180, 183, 188, 190, 192, 194, 194, 201, 201, 223, 227, 230, 242, 278, 283, 295, 298, 310, 318, 338, 339, 343, 350, 354, 357, 371, 373, 380, 381, 387, 390, 415, 425, 659, 661, 671, 682, 686, 700, 704, 709, 724, 724, 728, 736, 766, 768, 770, 778], "highest_longitudinal_frequency_at_gamma_cm-1": 790, "frequencies_at_zone_boundary_cm-1": {"q = (0, 0, 1/2)": [34, 34, 35, 35, 49, 49, 52, 52, 61, 61, 66, 66, 76, 76, 82, 82, 94, 94, 99, 99, 107, 107, 121, 121, 131, 131, 140, 140, 147, 147, 154, 154, 165, 165, 182, 182, 187, 187, 191, 191, 196, 196, 209, 209, 225, 225, 236, 236, 280, 280, 300, 300, 319, 319, 340, 340, 344, 344, 364, 364, 373, 373, 385, 385, 402, 402, 427, 427, 665, 665, 684, 684, 694, 694, 709, 709, 725, 725, 740, 740, 768, 768, 778, 778], "q = (0, 1/2, 0)": [35, 35, 43, 43, 50, 50, 53, 53, 58, 58, 62, 62, 73, 73, 88, 88, 93, 93, 103, 103, 111, 111, 122, 122, 125, 125, 131, 131, 143, 143, 166, 166, 169, 169, 180, 180, 185, 185, 192, 192, 201, 201, 210, 210, 227, 227, 241, 241, 279, 279, 302, 302, 312, 312, 340, 340, 346, 346, 361, 361, 376, 376, 385, 385, 391, 391, 423, 423, 661, 661, 678, 678, 692, 692, 718, 718, 741, 741, 745, 745, 772, 772, 773, 773], "q = (1/2, 0, 0)": [38, 38, 46, 46, 53, 53, 55, 55, 64, 64, 67, 67, 71, 71, 90, 90, 93, 93, 99, 99, 104, 104, 110, 110, 118, 118, 141, 141, 149, 149, 161, 161, 167, 167, 177, 177, 188, 188, 190, 190, 195, 195, 201, 201, 216, 216, 250, 250, 286, 286, 293, 293, 319, 319, 334, 334, 350, 350, 356, 356, 367, 367, 387, 387, 403, 403, 447, 447, 662, 662, 682, 682, 686, 686, 708, 708, 728, 728, 745, 745, 765, 765, 783, 783], "q = (0, 1/2, 1/2)": [38, 38, 38, 38, 53, 53, 54, 54, 61, 61, 66, 66, 77, 77, 77, 77, 100, 100, 101, 101, 117, 117, 121, 121, 128, 128, 130, 130, 147, 147, 154, 154, 177, 177, 182, 182, 183, 183, 189, 189, 205, 205, 206, 206, 229, 229, 235, 235, 283, 283, 307, 307, 309, 309, 339, 339, 347, 347, 355, 355, 381, 381, 381, 381, 407, 407, 415, 415, 669, 669, 671, 671, 693, 693, 717, 717, 741, 741, 745, 745, 771, 771, 772, 772], "q = (1/2, 0, 1/2)": [41, 41, 43, 43, 50, 50, 52, 52, 65, 65, 67, 67, 75, 75, 80, 80, 93, 93, 97, 97, 103, 103, 116, 116, 116, 116, 143, 143, 145, 145, 163, 163, 171, 171, 174, 174, 188, 188, 190, 190, 200, 200, 201, 201, 229, 229, 234, 234, 290, 290, 291, 291, 325, 325, 328, 328, 350, 350, 356, 356, 364, 364, 380, 380, 426, 426, 433, 433, 669, 669, 676, 676, 686, 686, 706, 706, 728, 728, 746, 746, 767, 767, 781, 781], "q = (1/2, 1/2, 0)": [43, 43, 45, 45, 52, 52, 56, 56, 66, 66, 74, 74, 80, 80, 82, 82, 97, 97, 102, 102, 105, 105, 114, 114, 126, 126, 131, 131, 152, 152, 153, 153, 173, 173, 174, 174, 184, 184, 193, 193, 205, 205, 210, 210, 229, 229, 246, 246, 291, 291, 293, 293, 322, 322, 324, 324, 348, 348, 358, 358, 365, 365, 381, 381, 405, 405, 445, 445, 663, 663, 679, 679, 700, 700, 705, 705, 738, 738, 746, 746, 767, 767, 778, 778], "q = (1/2, 1/2, 1/2)": [43, 43, 43, 43, 54, 54, 54, 54, 66, 66, 66, 66, 80, 80, 80, 80, 100, 100, 100, 100, 110, 110, 110, 110, 126, 126, 126, 126, 154, 154, 154, 154, 173, 173, 173, 173, 190, 190, 190, 190, 210, 210, 210, 210, 234, 234, 234, 234, 292, 292, 292, 292, 325, 325, 325, 325, 350, 350, 350, 350, 368, 368, 368, 368, 430, 430, 430, 430, 672, 672, 672, 672, 700, 700, 700, 700, 744, 744, 744, 744, 772, 772, 772, 772]}, "dispersion_cm-1": {"(ζ, 0, 0)": {"ζ = 0": [0, 0, 0, 44, 45, 47, 52, 55, 59, 65, 66, 69, 71, 77, 80, 89, 93, 95, 97, 108, 108, 116, 120, 120, 120, 126, 134, 141, 150, 151, 159, 161, 164, 166, 176, 180, 183, 188, 190, 194, 194, 200, 201, 213, 223, 230, 233, 242, 278, 284, 295, 298, 310, 324, 338, 339, 343, 350, 354, 371, 373, 378, 380, 381, 387, 392, 415, 462, 659, 661, 672, 682, 686, 704, 709, 724, 724, 724, 736, 740, 766, 768, 778, 790], "ζ = 1/4*": [26, 30, 41, 42, 46, 48, 54, 57, 63, 63, 68, 69, 74, 74, 80, 87, 90, 93, 100, 101, 112, 112, 114, 116, 120, 124, 137, 145, 148, 150, 156, 159, 166, 169, 175, 178, 185, 187, 189, 193, 196, 199, 201, 207, 219, 219, 239, 251, 280, 288, 295, 303, 304, 324, 331, 340, 345, 350, 357, 364, 365, 376, 385, 388, 389, 399, 427, 458, 661, 661, 675, 682, 684, 701, 705, 715, 724, 730, 741, 742, 766, 766, 780, 787], "ζ = 1/2": [38, 38, 46, 46, 53, 53, 55, 55, 64, 64, 67, 67, 71, 71, 90, 90, 93, 93, 99, 99, 104, 104, 110, 110, 118, 118, 141, 141, 149, 149, 161, 161, 167, 167, 177, 177, 188, 188, 190, 190, 195, 195, 201, 201, 216, 216, 250, 250, 286, 286, 293, 293, 319, 319, 334, 334, 350, 350, 356, 356, 367, 367, 387, 387, 403, 403, 447, 447, 662, 662, 682, 682, 686, 686, 708, 708, 728, 728, 745, 745, 765, 765, 783, 783]}, "(0, ζ, 0)": {"ζ = 0": [0, 0, 0, 44, 45, 46, 52, 55, 59, 64, 65, 69, 71, 77, 81, 89, 91, 95, 98, 108, 108, 112, 120, 120, 121, 121, 134, 139, 141, 151, 154, 163, 166, 174, 176, 181, 183, 190, 192, 194, 194, 200, 201, 210, 223, 227, 235, 242, 278, 283, 295, 306, 310, 318, 339, 343, 349, 354, 357, 367, 373, 380, 381, 387, 390, 393, 422, 425, 659, 661, 671, 686, 693, 700, 709, 724, 724, 727, 732, 766, 768, 770, 775, 778], "ζ = 1/4*": [22, 24, 29, 40, 45, 50, 53, 56, 60, 64, 66, 67, 69, 75, 82, 87, 91, 98, 102, 103, 108, 112, 115, 122, 124, 126, 133, 136, 143, 144, 160, 167, 168, 173, 176, 179, 185, 188, 190, 194, 196, 203, 205, 210, 225, 230, 231, 244, 279, 281, 297, 307, 308, 316, 339, 340, 347, 351, 359, 365, 373, 379, 383, 386, 390, 393, 423, 424, 660, 661, 674, 683, 693, 695, 719, 720, 724, 735, 738, 759, 770, 771, 775, 776], "ζ = 1/2": [35, 35, 43, 43, 50, 50, 53, 53, 58, 58, 62, 62, 73, 73, 88, 88, 93, 93, 103, 103, 111, 111, 122, 122, 125, 125, 131, 131, 143, 143, 166, 166, 169, 169, 180, 180, 185, 185, 192, 192, 201, 201, 210, 210, 227, 227, 241, 241, 279, 279, 302, 302, 312, 312, 340, 340, 346, 346, 361, 361, 376, 376, 385, 385, 391, 391, 423, 423, 661, 661, 678, 678, 692, 692, 718, 718, 741, 741, 745, 745, 772, 772, 773, 773]}, "(0, 0, ζ)": {"ζ = 0": [0, 0, 0, 44, 45, 45, 55, 55, 59, 64, 65, 70, 71, 77, 80, 89, 91, 95, 97, 108, 108, 112, 120, 120, 121, 127, 139, 141, 147, 153, 154, 161, 163, 166, 180, 183, 188, 189, 191, 192, 194, 201, 201, 214, 226, 227, 230, 242, 278, 283, 295, 298, 318, 319, 338, 341, 343, 350, 357, 371, 372, 377, 380, 381, 390, 415, 425, 427, 661, 671, 682, 686, 688, 700, 704, 713, 724, 727, 736, 744, 766, 770, 777, 778], "ζ = 1/4*": [18, 18, 33, 42, 46, 48, 48, 54, 60, 63, 63, 70, 72, 78, 79, 89, 91, 96, 96, 104, 107, 110, 120, 121, 126, 129, 139, 144, 145, 150, 151, 160, 163, 166, 181, 183, 188, 188, 190, 192, 195, 198, 204, 213, 225, 227, 231, 240, 279, 282, 297, 300, 317, 320, 339, 340, 343, 347, 361, 368, 370, 377, 380, 389, 390, 412, 426, 427, 662, 669, 682, 685, 690, 698, 706, 712, 724, 727, 737, 743, 766, 770, 777, 778], "ζ = 1/2": [34, 34, 35, 35, 49, 49, 52, 52, 61, 61, 66, 66, 76, 76, 82, 82, 94, 94, 99, 99, 107, 107, 121, 121, 131, 131, 140, 140, 147, 147, 154, 154, 165, 165, 182, 182, 187, 187, 191, 191, 196, 196, 209, 209, 225, 225, 236, 236, 280, 280, 300, 300, 319, 319, 340, 340, 344, 344, 364, 364, 373, 373, 385, 385, 402, 402, 427, 427, 665, 665, 684, 684, 694, 694, 709, 709, 725, 725, 740, 740, 768, 768, 778, 778]}}, "density_of_states": {"bin_width_cm-1": 40, "percent_of_modes": [3, 14, 11, 9, 11, 7, 1, 7, 7, 6, 3, 1, 0, 0, 0, 0, 4, 5, 5, 5]}, "mean_frequency_cm-1": 294, "mean_frequency_by_element_cm-1": {"Ba": 105, "Pb": 83, "Ge": 292, "O": 395}, "debye_temperature_of_the_mean_frequency_K": 564, "widest_gap_cm-1": 197, "branch_groups": [{"branches": 48, "range_cm-1": [0, 252], "kinetic_energy_percent": {"O": 36, "Ba": 25, "Pb": 24, "Ge": 15}}, {"branches": 20, "range_cm-1": [278, 462], "kinetic_energy_percent": {"O": 85, "Ge": 13}}, {"branches": 16, "range_cm-1": [659, 790], "kinetic_energy_percent": {"O": 87, "Ge": 13}}], "zero_point_energy_meV_per_atom": 54.7, "vibrational_free_energy_meV_per_atom": {"50 K": 54, "100 K": 50, "200 K": 35, "298 K": 10, "600 K": -103, "1000 K": -309}, "vibrational_entropy_J_per_K_mol_atoms": {"50 K": 3.9, "100 K": 10.0, "200 K": 20.1, "298 K": 27.7, "600 K": 43.1, "1000 K": 55.3}, "isochoric_heat_capacity_J_per_K_mol_atoms": {"50 K": 6.2, "100 K": 11.7, "200 K": 17.4, "298 K": 20.3, "600 K": 23.4, "1000 K": 24.4}, "isochoric_specific_heat_at_298_K_J_per_g_K": 0.295, "mean_on_site_force_constant_N_per_m": {"Ba": 107, "Pb": 136, "Ge": 559, "O": 196}, "rms_displacement_along_one_axis_at_298_K_Å": {"Ba": 0.095, "Pb": 0.108, "Ge": 0.084, "O": 0.118}, "rms_displacement_along_one_axis_at_0_K_Å": {"Ba": 0.038, "Pb": 0.037, "Ge": 0.037, "O": 0.065}, "rms_displacement_by_axis_at_298_K_Å": {"Ba": {"a": 0.098, "b": 0.089, "c": 0.098}, "Pb": {"a": 0.109, "b": 0.108, "c": 0.108}, "Ge": {"a": 0.083, "b": 0.09, "c": 0.079}, "O": {"a": 0.116, "b": 0.116, "c": 0.122}}}, "ground_state": {"method": "r²SCAN", "program": "dft", "energy_above_hull_meV_per_atom": 0, "magnetic_order": "none"}, "notes_on_the_results": {"notes": ["The zone's boundary is listed only where a wave doubles the cell. The softest mode there has 53% of its kinetic energy on Pb, 23% on Ba, 13% on Ge and 11% on O, and moves the atoms mostly along b. Pb moves furthest."]}, "run_times": {"this_property": ["r²SCAN single point (28 atoms, 32 k-points): 62 s on 4 vCPUs (AMD EPYC).", "r²SCAN single point, 189 runs: from 8 s (28 atoms, 32 k-points) to 37 s (56 atoms, 16 k-points) on 16 vCPUs (AMD EPYC), summing to 70 min.", "r²SCAN DFPT permittivity and Born charges with their ground state (28 atoms, 24 k-points, further k-points of its own for the field's response): 30 s on 16 vCPUs (AMD EPYC).", "phonopy, phonon spectrum and thermal properties from given force constants (28 atoms): 5 s on 4 vCPUs (AMD EPYC).", "phonopy, phonon density of states from given force constants (28 atoms): 3 s on 4 vCPUs (AMD EPYC).", "phonopy, phonon dispersion from given force constants (28 atoms): 2 s on 4 vCPUs (AMD EPYC).", "Together these used 19 vCPU-hours."]}}